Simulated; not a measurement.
{"series": "Selective deposition: a layer of butanal on each surface", "what_changes": "the surface", "about": "These values are gathered from the members' own records, and the series may have further members that aren't given here. A pair of members is compared in the methods that have both. The methods disagree on it if two put it in opposite orders, each by more than any stated margin, and it's otherwise too close to tell if one is within that margin. Signs are counted likewise. A percentage is null where the mean size is within the margin. Agreement between methods doesn't show that they're right.", "quantities": [{"quantity": "the energy of adding the first molecule, in eV", "methods_and_checks": [{"for": ["Si(100)-(2×1), with one H on each dimer atom", "amorphous Al₂O₃ with 7.2 OH per nm²", "amorphous MoO₃ with 4.1 OH per nm² (a model of molybdenum's native oxide)", "amorphous Si₃N₄ with 4.3 NH₂ and 4.3 NH per nm²", "hydroxylated monoclinic ZrO₂(-111), with 4.5 bridging OH per nm²", "wurtzite CoO(0001) with 5.7 bridging OH per nm² (a model of cobalt's native oxide)", "β-Si₃N₄(0001) with 6.0 OH and 6.0 NH per nm²"], "about": "Plane-wave PAW DFT on slabs in the DFT code, with no zero-point terms. Learned potentials proposed the packings, r²SCAN+rVV10 relaxed them, and any other method is a single point on those. Each energy is that of its own equation, and the full layer is by our own criterion. A lower packing may exist. This method's transition states missed our check against measurements: r²SCAN+rVV10 put 18 of 19, mostly of small molecules on silicon and metals, lower against the gas than experiments do, and was off by 0.38 eV on average (76% of their mean size, or 3.7 decades in a rate at 250 °C), and rev-vdW-DF2 by 0.30 eV (59%). A second check judged r²SCAN+rVV10's mean errors by pass marks that we fixed beforehand. Its measurements are mostly of small molecules, and its desorptions mostly of weakly bound ones, near 200 K. The 55 free-energy barriers to desorption from metals were 22% off, mostly too high, which passes, but is no better than guessing one value for all (rev-vdW-DF2 was 30% off, mostly too low, and misses). Without Au and Ag r²SCAN+rVV10's error is 32%, which would miss. The 31 on bare oxides and graphite were 18% off, which passes (rev-vdW-DF2 was 29% off, and misses). The 20 prefactors of desorption were 1.5 decades off, mostly too high, which only just passes, but is no better than guessing one value for all. The 16 free-energy barriers to a first reaction on metals were 26% off, mostly too low, which misses (rev-vdW-DF2 was 26% off, mostly too low, and misses). The 14 free-energy barriers to a layer's decomposition on metals were 51% off, mostly too high, which misses, and is no better than guessing one value for all (rev-vdW-DF2 was 50% off, and misses). The worst was four times too high, in a perfect layer that left its fragments no free site, and 3 more layers gave no value. The 10 chances that a precursor reacts at a collision were 4.2 decades off, too high in 8, which misses, and is no better than guessing one value for all (rev-vdW-DF2 was 4.0 decades off, too high in 8, and misses). About half of those references are our estimates from the dose that saturates a face, whereas the calculation is for its best site. The 12 chances that H₂ or CH₄ reacts at a collision with a metal were 1.6 decades off, too high in 12, which passes (rev-vdW-DF2 was 1.0 decades off, too high in 10, and passes). The 43 full layers' densities were 27% off, which misses. On metals the outcome was right for 42 of 43 molecules that react on heating, and 18 of 27 that leave whole, which misses. Another 5 of its slowest cases hadn't ended. No rate was checked for a precursor of Mo, Ru or Hf, on a native oxide, or for any precursor on a layer. These are calculated steps on ideal slabs, and no forecast of whether or where a film grows, even where the methods agree. A rule that we built on such steps called 22 of 50 published cases of selective deposition rightly (44%), where always saying “no selectivity” gets 25."}, {"for": ["bare C54-TiSi₂(001)", "bare Mo(110)", "bare Pt(111)", "bare Ru(0001)", "bare TiN(100)", "bare W(110)", "bare cubic TaN(100), distorted"], "about": "Plane-wave PAW DFT on slabs in the DFT code, with no zero-point terms. Learned potentials proposed the packings, r²SCAN+rVV10 relaxed them, and any other method is a single point on those. Each energy is that of its own equation, and the full layer is by our own criterion. A lower packing may exist. This method's transition states missed our check against measurements: r²SCAN+rVV10 put 18 of 19, mostly of small molecules on silicon and metals, lower against the gas than experiments do, and was off by 0.38 eV on average (76% of their mean size, or 3.7 decades in a rate at 250 °C), and rev-vdW-DF2 by 0.30 eV (59%). A second check judged r²SCAN+rVV10's mean errors by pass marks that we fixed beforehand. Its measurements are mostly of small molecules, and its desorptions mostly of weakly bound ones, near 200 K. The 55 free-energy barriers to desorption from metals were 22% off, mostly too high, which passes, but is no better than guessing one value for all (rev-vdW-DF2 was 30% off, mostly too low, and misses). Without Au and Ag r²SCAN+rVV10's error is 32%, which would miss. The 31 on bare oxides and graphite were 18% off, which passes (rev-vdW-DF2 was 29% off, and misses). The 20 prefactors of desorption were 1.5 decades off, mostly too high, which only just passes, but is no better than guessing one value for all. The 16 free-energy barriers to a first reaction on metals were 26% off, mostly too low, which misses (rev-vdW-DF2 was 26% off, mostly too low, and misses). The 14 free-energy barriers to a layer's decomposition on metals were 51% off, mostly too high, which misses, and is no better than guessing one value for all (rev-vdW-DF2 was 50% off, and misses). The worst was four times too high, in a perfect layer that left its fragments no free site, and 3 more layers gave no value. The 10 chances that a precursor reacts at a collision were 4.2 decades off, too high in 8, which misses, and is no better than guessing one value for all (rev-vdW-DF2 was 4.0 decades off, too high in 8, and misses). About half of those references are our estimates from the dose that saturates a face, whereas the calculation is for its best site. The 12 chances that H₂ or CH₄ reacts at a collision with a metal were 1.6 decades off, too high in 12, which passes (rev-vdW-DF2 was 1.0 decades off, too high in 10, and passes). The 43 full layers' densities were 27% off, which misses. On metals the outcome was right for 42 of 43 molecules that react on heating, and 18 of 27 that leave whole, which misses. Another 5 of its slowest cases hadn't ended. No rate was checked for a precursor of Mo, Ru or Hf, on a native oxide, or for any precursor on a layer. The agreement is also counted without RPBE, for lack of a dispersion term. These are calculated steps on ideal slabs, and no forecast of whether or where a film grows, even where the methods agree. A rule that we built on such steps called 22 of 50 published cases of selective deposition rightly (44%), where always saying “no selectivity” gets 25."}, {"for": ["bare Co(0001)"], "about": "Plane-wave PAW DFT on slabs in the DFT code, with no zero-point terms. Learned potentials proposed the packings, r²SCAN+rVV10 relaxed them, and any other method is a single point on those. Each energy is that of its own equation, and the full layer is by our own criterion. A lower packing may exist. This method's transition states missed our check against measurements: r²SCAN+rVV10 put 18 of 19, mostly of small molecules on silicon and metals, lower against the gas than experiments do, and was off by 0.38 eV on average (76% of their mean size, or 3.7 decades in a rate at 250 °C), and rev-vdW-DF2 by 0.30 eV (59%). A second check judged r²SCAN+rVV10's mean errors by pass marks that we fixed beforehand. Its measurements are mostly of small molecules, and its desorptions mostly of weakly bound ones, near 200 K. The 55 free-energy barriers to desorption from metals were 22% off, mostly too high, which passes, but is no better than guessing one value for all (rev-vdW-DF2 was 30% off, mostly too low, and misses). Without Au and Ag r²SCAN+rVV10's error is 32%, which would miss. The 31 on bare oxides and graphite were 18% off, which passes (rev-vdW-DF2 was 29% off, and misses). The 20 prefactors of desorption were 1.5 decades off, mostly too high, which only just passes, but is no better than guessing one value for all. The 16 free-energy barriers to a first reaction on metals were 26% off, mostly too low, which misses (rev-vdW-DF2 was 26% off, mostly too low, and misses). The 14 free-energy barriers to a layer's decomposition on metals were 51% off, mostly too high, which misses, and is no better than guessing one value for all (rev-vdW-DF2 was 50% off, and misses). The worst was four times too high, in a perfect layer that left its fragments no free site, and 3 more layers gave no value. The 10 chances that a precursor reacts at a collision were 4.2 decades off, too high in 8, which misses, and is no better than guessing one value for all (rev-vdW-DF2 was 4.0 decades off, too high in 8, and misses). About half of those references are our estimates from the dose that saturates a face, whereas the calculation is for its best site. The 12 chances that H₂ or CH₄ reacts at a collision with a metal were 1.6 decades off, too high in 12, which passes (rev-vdW-DF2 was 1.0 decades off, too high in 10, and passes). The 43 full layers' densities were 27% off, which misses. On metals the outcome was right for 42 of 43 molecules that react on heating, and 18 of 27 that leave whole, which misses. Another 5 of its slowest cases hadn't ended. No rate was checked for a precursor of Mo, Ru or Hf, on a native oxide, or for any precursor on a layer. These are calculated steps on ideal slabs, and no forecast of whether or where a film grows, even where the methods agree. A rule that we built on such steps called 22 of 50 published cases of selective deposition rightly (44%), where always saying “no selectivity” gets 25."}], "members": [{"member": "Si(100)-(2×1), with one H on each dimer atom", "note": "butanal + H* → C₄H₉O*, up to 6.8 per nm². Its own record lists a doubt. Our H-terminated Si(100) is taken to keep all its H, but a dimer's loss of H₂ costs only 2.2 eV on average in r²SCAN+rVV10. So a hot face has some bare dimers, whose reactions are left out, and can outweigh those that are given.", "r²SCAN+rVV10": -1.9, "rev-vdW-DF2": -1.77, "optB88-vdW": -1.88, "HSE06-D3(BJ)": -1.95, "ωB97M-V": -1.94}, {"member": "amorphous MoO₃ with 4.1 OH per nm² (a model of molybdenum's native oxide)", "note": "butanal → C₄H₈O*, up to 4.8 per nm². Its own record lists a doubt.", "r²SCAN+rVV10": -0.75, "rev-vdW-DF2": -0.57, "optB88-vdW": -0.66, "HSE06-D3(BJ)": -0.75, "ωB97M-V": -0.7}, {"member": "bare C54-TiSi₂(001)", "note": "butanal → C₄H₇O* + H*, up to 3.8 per nm².", "r²SCAN+rVV10": -2.01, "rev-vdW-DF2": -1.87, "optB88-vdW": -1.85, "RPBE": -0.49}, {"member": "bare Co(0001)", "note": "butanal → C₄H₇O* + ½ H₂ (scission of one of its C–H bonds), up to 6.1 per nm².", "r²SCAN+rVV10": -1.0, "rev-vdW-DF2": -0.88, "optB88-vdW": -0.9, "RPBE": 0.22}, {"member": "bare Mo(110)", "note": "butanal → C₄H₇O* + ½ H₂ (scission of one of its C–H bonds), up to 5.9 per nm².", "r²SCAN+rVV10": -2.38, "rev-vdW-DF2": -2.19, "optB88-vdW": -2.13, "RPBE": -0.83}, {"member": "bare Pt(111)", "note": "butanal → C₄H₇O* + ½ H₂ (scission of one of its C–H bonds), up to 5.4 per nm².", "r²SCAN+rVV10": -1.48, "optB88-vdW": -1.22, "RPBE": -0.04}, {"member": "bare Ru(0001)", "note": "butanal → C₄H₇O* + ½ H₂ (scission of one of its C–H bonds), up to 3.8 per nm².", "r²SCAN+rVV10": -1.62, "rev-vdW-DF2": -1.35, "optB88-vdW": -1.27, "RPBE": 0.09}, {"member": "bare TiN(100)", "note": "butanal → C₄H₇O* + ½ H₂ (scission of one of its C–H bonds on the face's metal atoms), up to 5.6 per nm².", "r²SCAN+rVV10": -1.5, "rev-vdW-DF2": -1.24, "optB88-vdW": -1.39, "RPBE": -0.28}, {"member": "bare W(110)", "note": "butanal → C₄H₇O* + ½ H₂ (scission of one of its C–H bonds), up to 4.0 per nm².", "r²SCAN+rVV10": -2.31, "rev-vdW-DF2": -2.05, "optB88-vdW": -1.99, "RPBE": -0.71}, {"member": "bare cubic TaN(100), distorted", "note": "butanal → butanal*, up to 3.9 per nm². Its own record lists a doubt. Our TaN(100) has only three planes, which may be too few. ", "r²SCAN+rVV10": -2.69, "rev-vdW-DF2": -2.3, "optB88-vdW": -2.45, "RPBE": -0.98}, {"member": "hydroxylated monoclinic ZrO₂(-111), with 4.5 bridging OH per nm²", "note": "butanal + H* → C₄H₉O*, up to 3.0 per nm².", "r²SCAN+rVV10": -1.51, "rev-vdW-DF2": -1.33, "optB88-vdW": -1.41, "HSE06-D3(BJ)": -1.58, "ωB97M-V": -1.5}, {"member": "β-Si₃N₄(0001) with 6.0 OH and 6.0 NH per nm²", "note": "butanal + H* → C₄H₉O*, up to 6.0 per nm². Its own record lists a doubt.", "r²SCAN+rVV10": -0.89, "rev-vdW-DF2": -0.76, "optB88-vdW": -0.87, "HSE06-D3(BJ)": -0.92, "ωB97M-V": -0.93}]}, {"quantity": "the mean energy of adding a molecule, up to the full layer, in eV", "methods_and_checks": [{"for": ["Si(100)-(2×1), with one H on each dimer atom", "amorphous Al₂O₃ with 7.2 OH per nm²", "amorphous MoO₃ with 4.1 OH per nm² (a model of molybdenum's native oxide)", "amorphous Si₃N₄ with 4.3 NH₂ and 4.3 NH per nm²", "hydroxylated monoclinic ZrO₂(-111), with 4.5 bridging OH per nm²", "wurtzite CoO(0001) with 5.7 bridging OH per nm² (a model of cobalt's native oxide)", "β-Si₃N₄(0001) with 6.0 OH and 6.0 NH per nm²"], "about": "Plane-wave PAW DFT on slabs in the DFT code, with no zero-point terms. Learned potentials proposed the packings, r²SCAN+rVV10 relaxed them, and any other method is a single point on those. Each energy is that of its own equation, and the full layer is by our own criterion. A lower packing may exist. This method's transition states missed our check against measurements: r²SCAN+rVV10 put 18 of 19, mostly of small molecules on silicon and metals, lower against the gas than experiments do, and was off by 0.38 eV on average (76% of their mean size, or 3.7 decades in a rate at 250 °C), and rev-vdW-DF2 by 0.30 eV (59%). A second check judged r²SCAN+rVV10's mean errors by pass marks that we fixed beforehand. Its measurements are mostly of small molecules, and its desorptions mostly of weakly bound ones, near 200 K. The 55 free-energy barriers to desorption from metals were 22% off, mostly too high, which passes, but is no better than guessing one value for all (rev-vdW-DF2 was 30% off, mostly too low, and misses). Without Au and Ag r²SCAN+rVV10's error is 32%, which would miss. The 31 on bare oxides and graphite were 18% off, which passes (rev-vdW-DF2 was 29% off, and misses). The 20 prefactors of desorption were 1.5 decades off, mostly too high, which only just passes, but is no better than guessing one value for all. The 16 free-energy barriers to a first reaction on metals were 26% off, mostly too low, which misses (rev-vdW-DF2 was 26% off, mostly too low, and misses). The 14 free-energy barriers to a layer's decomposition on metals were 51% off, mostly too high, which misses, and is no better than guessing one value for all (rev-vdW-DF2 was 50% off, and misses). The worst was four times too high, in a perfect layer that left its fragments no free site, and 3 more layers gave no value. The 10 chances that a precursor reacts at a collision were 4.2 decades off, too high in 8, which misses, and is no better than guessing one value for all (rev-vdW-DF2 was 4.0 decades off, too high in 8, and misses). About half of those references are our estimates from the dose that saturates a face, whereas the calculation is for its best site. The 12 chances that H₂ or CH₄ reacts at a collision with a metal were 1.6 decades off, too high in 12, which passes (rev-vdW-DF2 was 1.0 decades off, too high in 10, and passes). The 43 full layers' densities were 27% off, which misses. On metals the outcome was right for 42 of 43 molecules that react on heating, and 18 of 27 that leave whole, which misses. Another 5 of its slowest cases hadn't ended. No rate was checked for a precursor of Mo, Ru or Hf, on a native oxide, or for any precursor on a layer. These are calculated steps on ideal slabs, and no forecast of whether or where a film grows, even where the methods agree. A rule that we built on such steps called 22 of 50 published cases of selective deposition rightly (44%), where always saying “no selectivity” gets 25."}, {"for": ["bare C54-TiSi₂(001)", "bare Mo(110)", "bare Pt(111)", "bare Ru(0001)", "bare TiN(100)", "bare W(110)", "bare cubic TaN(100), distorted"], "about": "Plane-wave PAW DFT on slabs in the DFT code, with no zero-point terms. Learned potentials proposed the packings, r²SCAN+rVV10 relaxed them, and any other method is a single point on those. Each energy is that of its own equation, and the full layer is by our own criterion. A lower packing may exist. This method's transition states missed our check against measurements: r²SCAN+rVV10 put 18 of 19, mostly of small molecules on silicon and metals, lower against the gas than experiments do, and was off by 0.38 eV on average (76% of their mean size, or 3.7 decades in a rate at 250 °C), and rev-vdW-DF2 by 0.30 eV (59%). A second check judged r²SCAN+rVV10's mean errors by pass marks that we fixed beforehand. Its measurements are mostly of small molecules, and its desorptions mostly of weakly bound ones, near 200 K. The 55 free-energy barriers to desorption from metals were 22% off, mostly too high, which passes, but is no better than guessing one value for all (rev-vdW-DF2 was 30% off, mostly too low, and misses). Without Au and Ag r²SCAN+rVV10's error is 32%, which would miss. The 31 on bare oxides and graphite were 18% off, which passes (rev-vdW-DF2 was 29% off, and misses). The 20 prefactors of desorption were 1.5 decades off, mostly too high, which only just passes, but is no better than guessing one value for all. The 16 free-energy barriers to a first reaction on metals were 26% off, mostly too low, which misses (rev-vdW-DF2 was 26% off, mostly too low, and misses). The 14 free-energy barriers to a layer's decomposition on metals were 51% off, mostly too high, which misses, and is no better than guessing one value for all (rev-vdW-DF2 was 50% off, and misses). The worst was four times too high, in a perfect layer that left its fragments no free site, and 3 more layers gave no value. The 10 chances that a precursor reacts at a collision were 4.2 decades off, too high in 8, which misses, and is no better than guessing one value for all (rev-vdW-DF2 was 4.0 decades off, too high in 8, and misses). About half of those references are our estimates from the dose that saturates a face, whereas the calculation is for its best site. The 12 chances that H₂ or CH₄ reacts at a collision with a metal were 1.6 decades off, too high in 12, which passes (rev-vdW-DF2 was 1.0 decades off, too high in 10, and passes). The 43 full layers' densities were 27% off, which misses. On metals the outcome was right for 42 of 43 molecules that react on heating, and 18 of 27 that leave whole, which misses. Another 5 of its slowest cases hadn't ended. No rate was checked for a precursor of Mo, Ru or Hf, on a native oxide, or for any precursor on a layer. The agreement is also counted without RPBE, for lack of a dispersion term. These are calculated steps on ideal slabs, and no forecast of whether or where a film grows, even where the methods agree. A rule that we built on such steps called 22 of 50 published cases of selective deposition rightly (44%), where always saying “no selectivity” gets 25."}, {"for": ["bare Co(0001)"], "about": "Plane-wave PAW DFT on slabs in the DFT code, with no zero-point terms. Learned potentials proposed the packings, r²SCAN+rVV10 relaxed them, and any other method is a single point on those. Each energy is that of its own equation, and the full layer is by our own criterion. A lower packing may exist. This method's transition states missed our check against measurements: r²SCAN+rVV10 put 18 of 19, mostly of small molecules on silicon and metals, lower against the gas than experiments do, and was off by 0.38 eV on average (76% of their mean size, or 3.7 decades in a rate at 250 °C), and rev-vdW-DF2 by 0.30 eV (59%). A second check judged r²SCAN+rVV10's mean errors by pass marks that we fixed beforehand. Its measurements are mostly of small molecules, and its desorptions mostly of weakly bound ones, near 200 K. The 55 free-energy barriers to desorption from metals were 22% off, mostly too high, which passes, but is no better than guessing one value for all (rev-vdW-DF2 was 30% off, mostly too low, and misses). Without Au and Ag r²SCAN+rVV10's error is 32%, which would miss. The 31 on bare oxides and graphite were 18% off, which passes (rev-vdW-DF2 was 29% off, and misses). The 20 prefactors of desorption were 1.5 decades off, mostly too high, which only just passes, but is no better than guessing one value for all. The 16 free-energy barriers to a first reaction on metals were 26% off, mostly too low, which misses (rev-vdW-DF2 was 26% off, mostly too low, and misses). The 14 free-energy barriers to a layer's decomposition on metals were 51% off, mostly too high, which misses, and is no better than guessing one value for all (rev-vdW-DF2 was 50% off, and misses). The worst was four times too high, in a perfect layer that left its fragments no free site, and 3 more layers gave no value. The 10 chances that a precursor reacts at a collision were 4.2 decades off, too high in 8, which misses, and is no better than guessing one value for all (rev-vdW-DF2 was 4.0 decades off, too high in 8, and misses). About half of those references are our estimates from the dose that saturates a face, whereas the calculation is for its best site. The 12 chances that H₂ or CH₄ reacts at a collision with a metal were 1.6 decades off, too high in 12, which passes (rev-vdW-DF2 was 1.0 decades off, too high in 10, and passes). The 43 full layers' densities were 27% off, which misses. On metals the outcome was right for 42 of 43 molecules that react on heating, and 18 of 27 that leave whole, which misses. Another 5 of its slowest cases hadn't ended. No rate was checked for a precursor of Mo, Ru or Hf, on a native oxide, or for any precursor on a layer. These are calculated steps on ideal slabs, and no forecast of whether or where a film grows, even where the methods agree. A rule that we built on such steps called 22 of 50 published cases of selective deposition rightly (44%), where always saying “no selectivity” gets 25."}], "members": [{"member": "Si(100)-(2×1), with one H on each dimer atom", "note": "butanal + H* → C₄H₉O*, up to 6.8 per nm². Its own record lists a doubt. Our H-terminated Si(100) is taken to keep all its H, but a dimer's loss of H₂ costs only 2.2 eV on average in r²SCAN+rVV10. So a hot face has some bare dimers, whose reactions are left out, and can outweigh those that are given.", "r²SCAN+rVV10": -1.9, "rev-vdW-DF2": -1.71, "optB88-vdW": -1.89, "HSE06-D3(BJ)": -1.87, "ωB97M-V": -1.96}, {"member": "amorphous MoO₃ with 4.1 OH per nm² (a model of molybdenum's native oxide)", "note": "butanal → C₄H₈O*, up to 4.8 per nm². Its own record lists a doubt.", "r²SCAN+rVV10": -0.66, "rev-vdW-DF2": -0.52, "optB88-vdW": -0.67, "HSE06-D3(BJ)": -0.55, "ωB97M-V": -0.56}, {"member": "bare C54-TiSi₂(001)", "note": "butanal → C₄H₇O* + H*, up to 3.8 per nm².", "r²SCAN+rVV10": -1.68, "rev-vdW-DF2": -1.53, "optB88-vdW": -1.59, "RPBE": -0.01}, {"member": "bare Co(0001)", "note": "butanal → C₄H₇O* + ½ H₂ (scission of one of its C–H bonds), up to 6.1 per nm².", "r²SCAN+rVV10": -0.9, "rev-vdW-DF2": -0.77, "optB88-vdW": -0.88, "RPBE": 0.72}, {"member": "bare Mo(110)", "note": "butanal → C₄H₇O* + ½ H₂ (scission of one of its C–H bonds), up to 5.9 per nm².", "r²SCAN+rVV10": -1.63, "rev-vdW-DF2": -1.44, "optB88-vdW": -1.51, "RPBE": 0.13}, {"member": "bare Pt(111)", "note": "butanal → C₄H₇O* + ½ H₂ (scission of one of its C–H bonds), up to 5.4 per nm².", "r²SCAN+rVV10": -1.3, "rev-vdW-DF2": -1.06, "RPBE": 0.18}, {"member": "bare Ru(0001)", "note": "butanal → C₄H₇O* + ½ H₂ (scission of one of its C–H bonds), up to 3.8 per nm².", "r²SCAN+rVV10": -1.47, "rev-vdW-DF2": -1.21, "optB88-vdW": -1.19}, {"member": "bare TiN(100)", "note": "butanal → C₄H₇O* + ½ H₂ (scission of one of its C–H bonds on the face's metal atoms), up to 5.6 per nm².", "r²SCAN+rVV10": -1.36, "rev-vdW-DF2": -1.13, "optB88-vdW": -1.36, "RPBE": 0.05}, {"member": "bare W(110)", "note": "butanal → C₄H₇O* + ½ H₂ (scission of one of its C–H bonds), up to 4.0 per nm².", "r²SCAN+rVV10": -2.11, "rev-vdW-DF2": -1.88, "optB88-vdW": -1.86, "RPBE": -0.39}, {"member": "bare cubic TaN(100), distorted", "note": "butanal → butanal*, up to 3.9 per nm². Its own record lists a doubt. Our TaN(100) has only three planes, which may be too few. ", "r²SCAN+rVV10": -2.55, "rev-vdW-DF2": -2.19, "optB88-vdW": -2.39, "RPBE": -0.66}, {"member": "hydroxylated monoclinic ZrO₂(-111), with 4.5 bridging OH per nm²", "note": "butanal + H* → C₄H₉O*, up to 3.0 per nm².", "r²SCAN+rVV10": -1.47, "rev-vdW-DF2": -1.28, "optB88-vdW": -1.41, "HSE06-D3(BJ)": -1.57, "ωB97M-V": -1.51}, {"member": "β-Si₃N₄(0001) with 6.0 OH and 6.0 NH per nm²", "note": "butanal + H* → C₄H₉O*, up to 6.0 per nm². Its own record lists a doubt.", "r²SCAN+rVV10": -0.73, "rev-vdW-DF2": -0.56, "optB88-vdW": -0.72, "HSE06-D3(BJ)": -0.68}]}]}